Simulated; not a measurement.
{"formula": "NaYTiO4", "space_group": "Pbcm", "property": "Seebeck coefficient against doping and temperature", "of": {"carriers": "holes"}, "method": {"name": "Boltzmann equation at a constant relaxation time, on HSE06's bands with spin–orbit coupling, as our own script fitted them to its levels and r²SCAN's", "program": "The DFT code and BoltzTraP2 26.3.1", "known_error": "In our only tests with gaps over 1 eV in r²SCAN, on three oxides and TiCoSb, whose gaps reach 2.2 eV, it fell short of all 14 measured coefficients, typically by a third. Our checks add no k-points between the lines that a note describes, so a value can occasionally be off by several times what they show, above all where many bands cross near an edge, as in a supercell."}, "notes": ["Each mass is that of one parabolic band with as many holes and the same conductivity or Seebeck coefficient.", "While one sign of carrier conducts, the coefficient depends on how the relaxation time changes with energy, and not on its length. The second set of values has scattering in proportion to the density of states, which in doped crystals missed measurements by more, nearly always falling short, and sometimes had the wrong sign.", "Doping only moves the Fermi level in the static crystal's bands, which is crude at 10²¹ per cm³. Phonon drag and polarons are left out, and whether the crystal can be so doped or so heated isn't calculated.", "The remaining notes are on the crystal's structure and ground state.", "The gap in r²SCAN is typically 20 to 30% too narrow, by our tests."], "caution": "Some of these results are doubtful; see the notes after them.", "values": {"net_doping_per_cm3": [1e+18, 1e+19, 1e+20, 1e+21], "seebeck_coefficient_microvolt_per_K": {"300 K": [558, 360, 162, 45], "600 K": [672, 474, 282, 143], "900 K": [778, 580, 385, 215]}, "seebeck_coefficient_with_scattering_by_density_of_states_microvolt_per_K": {"300 K": [555, 357, 155, -76], "600 K": [619, 421, 222, 25], "900 K": [683, 485, 286, 91]}, "seebeck_coefficient_by_axis_microvolt_per_K": {"a": {"300 K": [null, null, null, null], "600 K": [null, null, null, null], "900 K": [null, null, null, null]}, "b": {"300 K": [556, 358, 161, 88], "600 K": [691, 493, 302, 172], "900 K": [804, 606, 411, 241]}, "c": {"300 K": [558, 360, 162, 30], "600 K": [666, 468, 275, 133], "900 K": [768, 570, 375, 205]}}, "conductivity_over_relaxation_time_1e18_per_ohm_m_s": {"300 K": [0.023, 0.23, 2.3, 8.2], "600 K": [0.012, 0.12, 1.1, 6.9], "900 K": [0.0069, 0.068, 0.66, 5.3]}, "conductivity_over_relaxation_time_by_axis_1e18_per_ohm_m_s": {"a": {"300 K": [null, null, null, null], "600 K": [null, null, null, null], "900 K": [null, null, null, null]}, "b": {"300 K": [0.015, 0.15, 1.4, 5.9], "600 K": [0.0083, 0.082, 0.77, 5.2], "900 K": [0.0051, 0.051, 0.5, 4.3]}, "c": {"300 K": [0.055, 0.55, 5.4, 19], "600 K": [0.029, 0.28, 2.7, 16], "900 K": [0.015, 0.15, 1.5, 12]}}, "fermi_level_below_the_valence_band_top_eV": {"300 K": [-0.11, -0.05, 0.02, 0.14], "600 K": [-0.3, -0.18, -0.05, 0.09], "900 K": [-0.53, -0.35, -0.17, 0.02]}, "conductivity_mass_in_electron_masses": {"300 K": [1.2, 1.2, 1.2, 3.4], "600 K": [2.3, 2.3, 2.5, 4.1], "900 K": [4.1, 4.1, 4.2, 5.3]}, "seebeck_mass_in_electron_masses": {"300 K": [1.7, 1.6, 1.5, 1.5], "600 K": [2.0, 2.0, 2.0, 2.9], "900 K": [3.0, 3.0, 3.1, 3.6]}, "highest_power_factor_over_relaxation_time_1e10_W_per_m_K2_s": {"300 K": 6.0, "600 K": 14, "900 K": 25}, "doping_at_that_power_factor_per_cm3": {"300 K": 9e+19, "600 K": 1e+21, "900 K": 1e+21}, "seebeck_coefficient_at_that_power_factor_microvolt_per_K": {"300 K": 175, "600 K": 143, "900 K": 215}, "gap_of_these_bands_eV": 4.15}, "structure": {"cell": {"a": 12.363, "b": 5.375, "c": 5.243}, "sites": [["Na", "4d", 0.0865, 0.0033, 0.25], ["Y", "4d", 0.3937, 0.0248, 0.25], ["Ti", "4d", 0.2366, 0.5089, 0.25], ["O", "4c", 0.2566, 0.25, 0], ["O", "4c", 0.7113, 0.25, 0], ["O", "4d", 0.0969, 0.5482, 0.25], ["O", "4d", 0.4355, 0.4305, 0.25]], "relaxed_in": "r²SCAN", "starting_structure": "a calculated one from the Materials Project"}, "ground_state": {"method": "r²SCAN", "program": "dft", "energy_above_hull_meV_per_atom": 21, "magnetic_order": "none"}, "notes_on_the_results": {"notes": ["The bands are r²SCAN's, corrected by a fit to HSE06's own levels at 36 k-points. Near the edges the fit misses a point that is left out of it by about 8 meV, on average.", "The bands have a gap of 4.15 eV, against a gap of 2.96 eV in r²SCAN with spin–orbit coupling.", "The sums count the calculated bands' states within 1.2 eV of the band edges, with BoltzTraP2's limit on the Fermi function's argument (fd._FD_XMAX) set to 60. For the second set, our script finds the mean squared velocity at each energy in bins of 0.005 meV, on up to eight randomly shifted k-meshes.", "BoltzTraP2 interpolated the bands from 414 k-points that symmetry leaves distinct, and misses further points near the edges by about 1 meV. The crystal's lattice planes lie up to 12.4 Å apart, so each k-point near a band edge was put on a line of 16 across the zone, at right angles to those planes. As a check, the sums were repeated with lines of half as many, and with a Fourier series that is smoother from one line to the next, each time with other random shifts. That changes the given tables of Seebeck coefficients and conductivities by 3% or less, with a coefficient's size taken as at least 86 μV/K and at most 500. Any that it changes by over 5%, or doesn't give, is null, as is an axis's coefficient wherever its conductivity is. So is any mass or power factor that rests on one, or itself changes by over 10%, or whose best doping isn't settled. The values along an axis are null wherever it conducts under 2% as well as the best, since the fit's errors of a few meV can exceed the bands' own dispersion along it.", "The values without an axis are for grains of all orientations side by side. It can conduct under 5% as well along a as it does at best, so the coefficient there is of little use.", "The highest power factor is sought among the dopings of 10¹⁷ to 10²¹ per cm³ that give the coefficient the carriers' own sign, and leave the Fermi level within 0.5 eV of the gap. At 600 and 900 K it is still rising at one of those limits."]}, "run_times": {"this_property": ["r²SCAN+SOC single point with band energies, 5 runs (28 atoms, 36 k-points): from 25 s (bands at 4 k-points) to 73 s (bands at 27 k-points) on 16 vCPUs (Intel Xeon), summing to 4.2 min.", "Gaussian-process model of a hybrid's correction to the bands, 3 runs: 1 to 2 s each on 4 vCPUs (AMD EPYC), summing to 4 s.", "HSE06+SOC single point with band energies, 4 runs (28 atoms, 12 k-points, light settings): from 85 s to 2.6 min (both of those: bands at 6 k-points) on 32 vCPUs (Intel Xeon), summing to 8.1 min.", "r²SCAN+SOC single point with band energies, 5 runs (28 atoms, 36 k-points): from 87 s to 2.6 min (both of those: bands at 61 k-points) on 16 vCPUs (Intel Xeon), summing to 9.4 min.", "BoltzTraP2, band interpolation and Boltzmann transport, 3 runs (28 atoms, 17 bands): from 29 s to 40 s (both of those: 414 irreducible k-points) on 4 vCPUs (AMD EPYC), summing to 99 s.", "Together these used 8.1 vCPU-hours."]}}